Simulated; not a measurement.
{"subject": "Segregation of H as an interstitial to the coincidence interface of Al-terminated θ-CuAl2(001) with O-terminated α-quartz SiO2(0001)", "series": ["Guests as interstitials at the coincidence interface of Al-terminated θ-CuAl2(001) with O-terminated α-quartz SiO2(0001), in which the guest changes", "H as an interstitial at the interfaces of CuAl2 (θ phase), in which the other material or the faces that meet changes"], "method": "Plane-wave PAW r²SCAN, at a cutoff of 540 eV, with no spin–orbit coupling, zero-point energy or entropy. The periodic cell has 175 sites and one guest for every 1.08 nm² of the interface, 8.5 Å from its images. Its size is fixed, and its second interface, whose atoms are held, is 12.2 Å away across the CuAl2. The learned potential PET-MAD proposed forms at the interface from 66 starts. r²SCAN relaxed 6 of those forms, mostly the likeliest to be lowest. The perfect crystal, in a cell of 96 sites, was searched likewise. Throughout, the perfect crystal included, the guest is an added atom. It may prefer another sort of site, which isn't compared here. A guest beside a vacancy wasn't tried, and a large one may lie lower there. Nor was it tried on the sites of the SiO2 or inside that, where it may lie lower. Relaxations ran to 0.015 eV/Å, looser than the program's default, on 4 k-points with a Gaussian smearing of 0.25 eV. Each energy is a single point on 22 k-points, at a smearing of 0.15 eV, with a search for lower electronic states, extrapolated to no smearing. In those the program solves a few k-points and interpolates to the rest, which isn't its default, and the search's trials take a coarser mesh. The other cells' meshes are about as dense. The other methods are such single points on r²SCAN's lowest structures, scaled to their own volume of CuAl2: PBEsol (510 eV, lengths × 1.0011) and RPBE (510 eV, lengths × 1.0199). Neighbours are an element's atoms up to 1.25 times as far as its nearest. A Bader charge is left out where the program warned that the basins are ill-defined. A segregation energy is a form's energy less that of the guest's lowest form in the perfect crystal, so a negative one means that the interface binds it. Whether the guest would dissolve or precipitate isn't tested.", "known_errors": "In our tests on 6 cases at interfaces, twice the area moved the lowest segregation energy by 0.04 eV on average (8% of the mean size, and at most 0.11 eV), and the change in the work of separation by 0.07 eV on average (8% of the mean size, and at most 0.18 eV). Harder searches on other potentials found a form over 0.05 eV lower, in the bulk or at the interface, in none of 20 random cases, and on the faces in 4 of 20. None of those tests had a compound wire or SiO2. An added guest in a conducting compound has many forms. ", "lab_check": "Too few measurements could be compared to pass or fail our segregation energies at interfaces. Against the only one, a loosely measured enthalpy at Al's interface with Al₂O₃, r²SCAN bound the guest too weakly, by 57% of the measured size.", "clean_interface": {"method": "r²SCAN", "surface_cells_of_wire_and_partner": [3, 5], "angle_between_their_shortest_lattice_vectors_deg": 15.0, "wire_strain_percent": 0, "partner_principal_strains_percent": [3.5, -0.4], "wire_thickness_A": 12.2, "partner_thickness_A": 10.4, "wire_atoms_in_a_full_layer": 18, "wire_atoms_added_at_the_interface": 0, "wires_outer_layers": [{"atoms": 18, "spacing_from_the_partners_first_layer_A": 1.9}], "pairs_across_the_interface": {"Al-O": {"shortest_A": 1.76, "within_2.24_A": {"pairs_per_nm2": 16.7, "mean_A": 1.89}}, "Al-Si": {"shortest_A": 2.87}, "Cu-O": {"shortest_A": 3.07}, "Cu-Si": {"shortest_A": 4.09}}, "work_of_separation_J_m2": 5.77, "work_of_adhesion_against_a_perfect_face_J_m2": 5.77, "work_of_parting_one_layer_within_the_wire_J_m2": 2.42, "bonds_that_the_partners_bare_face_formed_A": {"O-O": [1.45, 1.6, 1.61, 1.61]}, "partner": "Every layer of it has distorted, by 0.38 to 1.07 Å.", "found_by": "learned potentials' searches over translations and the number of the wire's formula units, with the lowest forms relaxed in r²SCAN. The orientation and termination were chosen, and the interface was kept sharp."}, "in_the_perfect_crystal": [{"form": "interstitial", "r²SCAN": {"nearest_site_of_the_clean_cell_A": 1.35, "guest_to_neighbours_A": {"Al": [1.64, 1.64]}, "guest_Voronoi_volume_A3": 11.4, "largest_move_of_the_host_A": 0.28, "guest_Bader_charge_e": -0.94}}, {"form": "interstitial", "r²SCAN": {"nearest_site_of_the_clean_cell_A": 1.49, "guest_to_neighbours_A": {"Cu": [1.65], "Al": [1.74, 1.75]}, "guest_Voronoi_volume_A3": 9.3, "largest_move_of_the_host_A": 0.25, "above_the_lowest_eV": 0.48}}], "at_the_interface": [{"form": "interstitial, on the plane", "such_places_per_nm2": 0.93, "r²SCAN": {"nearest_site_of_the_clean_cell_A": 1.65, "guest_to_neighbours_A": {"Al": [1.71, 1.77]}, "guest_Voronoi_volume_A3": 14.6, "largest_move_of_the_host_A": 0.58, "segregation_energy_eV": -0.73}}, {"form": "interstitial, on the plane", "such_places_per_nm2": 0.93, "r²SCAN": {"nearest_site_of_the_clean_cell_A": 1.31, "guest_to_neighbours_A": {"Al": [1.6, 1.74]}, "guest_Voronoi_volume_A3": 13.3, "largest_move_of_the_host_A": 0.55, "guest_Bader_charge_e": -0.86, "segregation_energy_eV": -0.6}}, {"form": "interstitial, on the plane", "such_places_per_nm2": 0.93, "r²SCAN": {"nearest_site_of_the_clean_cell_A": 1.54, "guest_to_neighbours_A": {"Al": [1.7, 1.78]}, "guest_Voronoi_volume_A3": 16.0, "largest_move_of_the_host_A": 0.51, "segregation_energy_eV": -0.57}}, {"form": "interstitial, on the plane", "such_places_per_nm2": 0.93, "r²SCAN": {"nearest_site_of_the_clean_cell_A": 1.54, "guest_to_neighbours_A": {"Al": [1.69, 1.81]}, "guest_Voronoi_volume_A3": 13.1, "largest_move_of_the_host_A": 0.57, "segregation_energy_eV": -0.54}}, {"form": "interstitial, 0.4 Å from the plane", "such_places_per_nm2": 0.93, "r²SCAN": {"nearest_site_of_the_clean_cell_A": 1.55, "guest_to_neighbours_A": {"Al": [1.75, 1.84, 2.0]}, "guest_Voronoi_volume_A3": 11.9, "largest_move_of_the_host_A": 0.24, "segregation_energy_eV": -0.46}}, {"form": "interstitial, 2.9 Å from the plane", "such_places_per_nm2": 0.93, "r²SCAN": {"nearest_site_of_the_clean_cell_A": 1.44, "guest_to_neighbours_A": {"Al": [1.68, 1.68]}, "guest_Voronoi_volume_A3": 13.6, "largest_move_of_the_host_A": 0.28, "segregation_energy_eV": -0.39}}], "lowest_form": {"segregation_energy_eV": {"r²SCAN": -0.73, "PBEsol": -0.68, "RPBE": -0.62}, "agreement": "The methods agree on the sign. In r²SCAN, PBEsol and RPBE the interface binds the guest. They span 0.11 eV, or 15% of the largest."}, "cohesion": {"method": "The cell is parted between its two materials by 13 Å of vacuum, with a dipole correction, and relaxed. The change in the work of separation is the guest's energy on the faces less that in its lowest form at the interface (Rice and Wang's measure), so a positive one strengthens it and a negative one embrittles it. This is ideal brittle parting, with no plasticity, and it matters only as far as the guest gathers there. r²SCAN relaxed 8 of the potential's forms on the faces. The two materials stay joined at the cell's second interface.", "lab_check": "This sort missed its lab check, of the sign of a guest's effect on adhesion. With the guest in the lowest form that counted on either face, r²SCAN (in some cases r²SCAN+rVV10) had the right sign in 12 of 13 cases where it lowers a measured adhesion, and in 6 of 11 where it raises one (3 of 11 before we found values on oxides' faces unsound, and stopped counting them). With the guest kept on the wire's face those were 9 of 13 and 9 of 11. Most of the measurements are loose, and a bare face can be far more reactive than a real one.", "doubts": ["The bare oxygen-rich face is far more reactive than a real one, and the lowest way of pairing its oxygens wasn't searched for.", "Some of these results are doubtful; see the notes after them."], "with_the_guest_on_the_face_of_the_wire": {"form": "added, 0.9 Å beyond the outermost plane of the face of CuAl2", "r²SCAN": {"guest_to_neighbours_A": {"Al": [1.76, 1.76]}, "largest_move_of_the_host_A": 0.2, "change_in_work_function_eV": -0.11, "segregation_energy_eV": -0.51}, "change_in_work_of_separation_eV_per_guest": {"r²SCAN": 0.22, "PBEsol": 0.25, "RPBE": 0.18}, "at_this_coverage": {"r²SCAN": {"J_m2": 0.03, "percent_of_the_clean_work": 0.6}}, "agreement": "The methods agree on the sign. In r²SCAN, PBEsol and RPBE it raises the work of this parting, which may not be the easiest. They span 0.07 eV, or 28% of the largest."}, "with_the_guest_on_the_face_of_the_other_material": "No value is given. That parting may be the easier one.", "notes_on_the_results": {"doubts": ["In r²SCAN, PBEsol and RPBE, on the faces, the cell without the guest is magnetic, and the guest can change its moments.", "The clean CuAl2 parts more easily within itself, so this isn't where the joint would break, and its own atoms may also gain by staying on the other face.", "So its faces are metastable, and the value of a guest that disturbs them is unsure by up to about 2.6 eV."]}}, "structure": {"about": "The lowest form at the interface, relaxed in r²SCAN, in Å, from the guest outwards. The interface is normal to z.", "cell": [[6.001, 6.001, 0.0], [-12.001, 6.001, 0.0], [0.117, 0.661, 22.618]], "atoms": "H 0.00 0.00 0.00; Al -1.43 0.45 -0.84; Al 1.22 0.88 -0.92; O 0.22 -2.54 0.55; O 1.20 -0.73 2.25; O -1.78 1.97 0.32; O 1.30 2.34 0.30; Al -1.27 -2.52 -0.56; Si 1.43 -2.19 1.59; Cu -0.27 1.99 -2.38; Cu 2.69 -0.69 -2.06; Al 0.59 -0.03 -3.48; O -2.79 0.52 2.20; O 2.67 -2.47 0.56; Cu -3.23 -0.92 -1.70; Si 2.51 2.50 1.38; Si -2.94 1.94 1.46; Al -1.85 3.14 -1.14; Si 1.77 0.26 3.41; Al 1.38 -3.54 -0.68; O 2.47 1.48 2.62; Al 0.75 3.76 -0.97; Al -1.35 -1.97 -3.32; Al -2.39 1.13 -3.35; Al 4.22 0.70 -0.69; O -1.77 -1.38 3.73; Si -3.12 -0.84 3.00; O 3.85 2.20 0.48; O -3.53 -1.99 1.94; O 0.62 0.85 4.37; O 1.59 -3.26 2.79; Al 4.04 -2.13 -0.56; Cu -0.42 -4.03 -2.23; Al 1.59 -2.86 -3.28; O -4.26 2.10 0.50; O 4.70 -0.65 0.54; Al 1.72 3.03 -3.39; Al -4.87 0.52 -0.34; O -2.91 3.17 2.47; Cu -0.36 2.06 -4.67; O 2.85 -0.59 4.24; Al 3.61 1.16 -3.51; O -1.00 2.92 4.21; Cu 2.64 -0.92 -4.53; Si -1.29 -2.45 4.84; Cu -3.35 -0.93 -4.38; Si -0.17 1.99 5.22; Al -1.16 4.20 -3.57; O -0.52 -3.72 4.21; Si 0.74 -4.42 3.52; O -5.61 0.05 1.22; Si -2.09 3.95 3.64; Al -1.30 -0.06 -5.65; O -4.27 -0.54 4.08; Al 4.64 -1.85 -3.27; Al -4.82 3.48 -0.65; O -0.31 -1.64 5.83; Cu -0.32 -3.95 -4.61; Al -5.27 0.13 -3.08; Al 0.60 -1.91 -5.79; Al 1.69 1.13 -5.78; O -1.36 5.21 3.00; Cu -3.31 4.79 -2.15; Si 5.95 -0.81 1.61; Al -4.41 2.97 -3.35; O -1.24 1.30 6.24; Si 3.41 -1.69 5.29; O 6.18 0.57 2.38; O 5.80 -2.01 2.66; O 4.59 -4.29 2.36; O 0.86 2.93 6.04; Al 3.47 -4.93 -3.21; O 2.18 -2.47 6.01; O 4.26 -2.86 4.56; Al -2.38 -2.95 -5.76; Al -2.44 2.97 -5.73; Cu -6.50 2.12 -1.80; Si -4.96 0.58 5.02; O 3.42 2.88 5.54; O -5.49 1.84 4.14; Si 5.30 -3.34 3.45; Al -4.37 1.05 -5.60; Si 0.91 -1.93 6.86; O -3.14 4.43 4.76; Al 3.51 -3.03 -5.59; O -3.86 1.16 6.05; Si -7.08 0.23 1.78; Cu -0.34 2.07 -7.02; O 7.22 -1.16 0.65; Al -7.26 -0.28 -1.16; Al 4.67 0.02 -5.76; Al 6.67 -0.02 -3.28; Cu 2.57 -0.92 -6.97; Cu -3.38 5.00 -4.56; Si -2.64 1.59 6.99; O 4.37 -0.87 6.28; Si 2.33 3.00 6.71; Cu -3.38 -0.96 -6.87; O 1.46 -0.60 7.56; Al 1.68 -4.95 -5.76; Cu -0.36 -3.91 -7.00; Cu -6.45 2.02 -4.34; Al -5.39 -1.87 -5.74; O -8.13 -0.03 0.55; Al 0.53 0.06 -8.13; Al 8.23 0.15 -0.22; Al -2.26 0.91 -7.91; O -3.34 -1.59 7.44; O 2.47 1.80 7.75; O -6.15 -0.18 5.81; O 0.33 -2.98 7.92; O -2.76 3.11 7.49; Al -1.50 -2.00 -8.38; Si 1.70 0.63 8.58; Al 3.55 1.19 -7.99; Al 1.57 3.13 -8.13; Al 6.54 -1.90 -5.67; O -2.69 0.74 8.42; Al 1.59 -2.87 -8.27; O 7.66 0.77 4.56; Al -1.33 4.09 -7.95; O 0.26 1.09 9.07; Si 5.62 -0.83 7.31; Al 4.55 -2.02 -7.89; Cu -3.43 5.04 -7.07; Al -7.39 0.00 -5.72; Al -4.29 2.84 -7.84; Si -3.12 -0.83 8.84; Cu -6.39 2.02 -6.79; O 7.01 -0.92 6.48; O -1.14 4.98 8.20; Al -5.39 0.03 -8.11; Cu 2.67 -0.62 -9.43; O 5.58 0.54 8.13; Si -2.22 3.93 8.79; Si -0.01 -4.16 8.96; O -1.72 -0.99 9.70; Si 8.23 -0.33 5.60; Al 3.50 -4.80 -8.01; Si -7.11 0.15 7.08; Al -1.20 0.94 9.95; Cu -3.47 -0.90 -9.48; O -6.42 1.46 7.72; O 2.73 0.28 9.77; O 5.43 -2.03 8.35; Cu -1.28 0.16 -10.16; Cu -0.41 -4.06 -9.50; Al 6.49 -0.01 -8.08; O -1.55 2.87 9.85; Cu 0.91 1.31 -10.37; Al 0.53 -1.48 -10.42; Al -3.44 1.60 -10.00; Cu 2.98 2.48 -10.00; O -4.37 -1.04 9.78; O -8.63 0.34 6.52; O 1.24 -4.33 9.95; Cu -3.14 4.04 -9.82; O -3.43 4.70 9.55; O 4.70 2.28 9.91; Al -1.30 -2.17 11.02; Al -1.20 2.58 -10.97; Si -6.46 2.48 8.99; O 4.27 -3.96 9.87; Cu -6.42 2.04 -9.27; O -5.14 2.54 9.93; Cu 2.85 -1.34 11.19; Al 3.53 1.26 11.03; Al 4.98 -1.61 -10.42; Al 1.34 -3.99 -11.19; Cu -5.25 0.46 -10.87; Al -4.83 -2.14 -11.15; Al -4.53 3.99 10.84; Al 3.96 -4.11 -11.04; Al -7.15 -0.69 -10.23; Cu 6.99 -0.38 -10.42; Cu 3.08 -5.64 10.80"}, "run_times": ["relaxations with the learned potential PET-MAD, which propose the guest's sites, 3 runs (96 to 175 atoms): 156 to 1,010 s each on 16 vCPUs (AMD EPYC).", "r²SCAN relaxation, 15 runs (96 to 176 atoms): 90 to 872 s each on 8 vCPUs (AMD EPYC, Intel Xeon).", "r²SCAN single point, with a search for lower electronic states, in the DFT code, 3 runs (96 to 97 atoms): 303 to 591 s each on 8 vCPUs (AMD EPYC, Intel Xeon).", "PBEsol stresses of the perfect crystal, for its lattice, in the DFT code (6 atoms): 51 s on 16 vCPUs (AMD EPYC).", "PBEsol single point, with a search for lower electronic states, in the DFT code, 2 runs (96 to 97 atoms): 140 to 292 s each on 8 vCPUs (AMD EPYC, Intel Xeon).", "RPBE stresses of the perfect crystal, for its lattice, in the DFT code (6 atoms): 49 s on 16 vCPUs (AMD EPYC).", "RPBE single point, with a search for lower electronic states, in the DFT code, 2 runs (96 to 97 atoms): 136 to 270 s each on 8 vCPUs (AMD EPYC).", "r²SCAN single point, with a search for lower electronic states, in the DFT code, 2 runs (175 atoms): 40 to 96 s each on one H100.", "r²SCAN single point, with a search for lower electronic states, in the DFT code, 6 runs (176 atoms): 592 to 2,521 s each on 16 vCPUs (AMD EPYC, Intel Xeon).", "PBEsol single point, with a search for lower electronic states, in the DFT code, 6 runs (175 to 176 atoms): 20 to 58 s each on one H200.", "RPBE single point, with a search for lower electronic states, in the DFT code, 5 runs (175 to 176 atoms): 27 to 72 s each on one H200.", "RPBE single point, with a search for lower electronic states, in the DFT code (175 atoms): 30 s on one H100.", "r²SCAN relaxation, 12 runs (175 to 176 atoms): 31 to 89 s each on one H200.", "r²SCAN single point, with a search for lower electronic states, in the DFT code, 5 runs (175 to 176 atoms): 57 to 108 s each on one H200."]}